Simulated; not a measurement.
{"formula": "Ba2CaPd3O6", "space_group": "Fmmm", "property": "Seebeck coefficient against doping and temperature", "of": {"carriers": "electrons"}, "method": {"name": "Boltzmann equation at a constant relaxation time, on HSE06's bands with spin–orbit coupling", "program": "The DFT code and BoltzTraP2 26.3.1", "known_error": "In our only tests with gaps over 1 eV in r²SCAN, on three oxides and TiCoSb, whose gaps reach 2.2 eV, it fell short of all 14 measured coefficients, typically by a third. Our tests had bands that were fitted to HSE06's levels at fewer k-points."}, "notes": ["Each mass is that of one parabolic band with as many electrons and the same conductivity or Seebeck coefficient.", "The values without an axis are for grains of all orientations side by side.", "While one sign of carrier conducts, the coefficient depends on how the relaxation time changes with energy, and not on its length. The second set of values has scattering in proportion to the density of states, which in doped crystals missed measurements by more, nearly always falling short, and sometimes had the wrong sign.", "Doping only moves the Fermi level in the static crystal's bands, which is crude at 10²¹ per cm³. Phonon drag and polarons are left out, and whether the crystal can be so doped or so heated isn't calculated.", "The remaining notes are on the crystal's structure and ground state.", "In our tests on compounds of Rh, Ir, Pd, Pt or Au with oxygen or a halogen, the gap in r²SCAN was typically 30 to 50% narrower than HSE06's, which may itself be too wide."], "caution": "Some of these results are doubtful; see the notes after them.", "values": {"net_doping_per_cm3": [1e+18, 1e+19, 1e+20, 1e+21], "seebeck_coefficient_microvolt_per_K": {"300 K": [-734, -536, -339, -150], "600 K": [-786, -588, -389, -189], "900 K": [-812, -614, -415, -215]}, "seebeck_coefficient_with_scattering_by_density_of_states_microvolt_per_K": {"300 K": [-666, -468, -274, -109], "600 K": [-756, -558, -360, -168], "900 K": [-798, -599, -401, -205]}, "seebeck_coefficient_by_axis_microvolt_per_K": {"a": {"300 K": [-745, -546, -349, -159], "600 K": [-793, -595, -396, -195], "900 K": [-814, -615, -417, -216]}, "b": {"300 K": [-726, -528, -331, -138], "600 K": [-774, -575, -377, -176], "900 K": [-800, -602, -403, -203]}, "c": {"300 K": [-715, -517, -322, -146], "600 K": [-787, -589, -390, -194], "900 K": [-829, -631, -432, -236]}}, "conductivity_over_relaxation_time_1e18_per_ohm_m_s": {"300 K": [0.011, 0.1, 1.0, 9.3], "600 K": [0.0072, 0.072, 0.71, 6.5], "900 K": [0.0053, 0.052, 0.52, 4.8]}, "conductivity_over_relaxation_time_by_axis_1e18_per_ohm_m_s": {"a": {"300 K": [0.016, 0.16, 1.6, 15], "600 K": [0.012, 0.12, 1.1, 11], "900 K": [0.0086, 0.086, 0.85, 8.0]}, "b": {"300 K": [0.011, 0.11, 1.1, 9.6], "600 K": [0.007, 0.07, 0.69, 6.1], "900 K": [0.0048, 0.048, 0.48, 4.3]}, "c": {"300 K": [0.0048, 0.048, 0.47, 3.8], "600 K": [0.0031, 0.031, 0.31, 2.8], "900 K": [0.0023, 0.023, 0.23, 2.2]}}, "fermi_level_above_the_conduction_band_bottom_eV": {"300 K": [-0.15, -0.09, -0.03, 0.04], "600 K": [-0.37, -0.25, -0.13, 0.0], "900 K": [-0.61, -0.43, -0.25, -0.06]}, "conductivity_mass_in_electron_masses": {"300 K": [2.7, 2.7, 2.7, 3.0], "600 K": [3.9, 3.9, 3.9, 4.3], "900 K": [5.4, 5.4, 5.4, 5.9]}, "seebeck_mass_in_electron_masses": {"300 K": [6.4, 6.4, 6.4, 6.1], "600 K": [4.8, 4.8, 4.8, 4.4], "900 K": [3.9, 3.9, 3.9, 3.6]}, "highest_power_factor_over_relaxation_time_1e10_W_per_m_K2_s": {"300 K": 21, "600 K": 23, "900 K": 22}, "doping_at_that_power_factor_per_cm3": {"300 K": 7e+20, "600 K": 9e+20, "900 K": 1e+21}, "seebeck_coefficient_at_that_power_factor_microvolt_per_K": {"300 K": -174, "600 K": -196, "900 K": -215}, "gap_of_these_bands_eV": 3.05}, "structure": {"cell": {"a": 8.768, "b": 11.472, "c": 15.015}, "sites": [["Ba", "8f", 0.25, 0.25, 0.25], ["Ba", "8h", 0, 0.2319, 0], ["Ca", "8i", 0, 0, 0.3291], ["Pd", "8g", 0.3257, 0, 0], ["Pd", "16n", 0.1584, 0, 0.1516], ["O", "16m", 0, 0.1175, 0.1947], ["O", "32p", 0.1875, 0.1171, 0.3986]], "relaxed_in": "r²SCAN", "starting_structure": "a measured one from the Crystallography Open Database"}, "ground_state": {"method": "r²SCAN", "program": "dft", "energy_above_hull_meV_per_atom": 0, "magnetic_order": "none"}, "notes_on_the_results": {"notes": ["HSE06's levels were calculated at every k-point. A rough fit to them, from r²SCAN's bands, served only to choose the first of those k-points.", "The bands have a gap of 3.05 eV.", "Within 0.3 eV of their bottom, the conduction bands have minima at the zone-boundary point k = (0, 1, 1) (one valley), at a point near k = (0.33, 0, 1) (2 valleys), at a point near k = (0.4, 0, 1) (2 valleys, 0.04 eV higher), at the zone-boundary point k = (0, 1, 0) (one valley, 0.06 eV higher) and further off at other points. Here k is in the reciprocal axes of the conventional cell. Valleys with a barrier of under 15 meV between them count as one. Where two bands cross, the interpolation can make the crossing look like a valley.", "The sums count the calculated bands' states within 1.2 eV of the band edges, with BoltzTraP2's limit on the Fermi function's argument (fd._FD_XMAX) set to 60. For the second set, our script finds the mean squared velocity at each energy in bins of 0.005 meV, on up to eight randomly shifted k-meshes.", "BoltzTraP2 interpolated the bands from 97 k-points that symmetry leaves distinct, and misses further points near the edges by about 4 meV. As a check, the sums were repeated with those further points in the interpolation, with other random shifts. That changes the given tables of Seebeck coefficients and conductivities by 6% or less, with a coefficient's size taken as at least 86 μV/K and at most 500.", "The highest power factor is sought among the dopings of 10¹⁷ to 10²¹ per cm³ that give the coefficient the carriers' own sign, and leave the Fermi level within 0.5 eV of the gap. At 900 K it is still rising at one of those limits."]}, "run_times": {"this_property": ["r²SCAN+SOC single point with band energies, 5 runs (24 atoms, 32 k-points): from 23 s (bands at 7 k-points) to 54 s (bands at 38 k-points) on 16 vCPUs (AMD EPYC), summing to 3.6 min.", "Gaussian-process model of a hybrid's correction to the bands, 5 runs: 1 to 3 s each on 4 vCPUs (AMD EPYC), summing to 11 s.", "HSE06+SOC single point with band energies, 9 runs (24 atoms, 16 k-points, bands at 6 k-points, light settings): 91 s to 1.9 min each on 32 vCPUs (AMD EPYC), summing to 16 min.", "HSE06+SOC single point with band energies, 7 runs (24 atoms, 16 k-points, light settings): from 5.2 min to 21 min (both of those: bands at 27 k-points) on 32 vCPUs (Intel Xeon), summing to 80 min.", "BoltzTraP2, band interpolation and Boltzmann transport, 2 runs (24 atoms, 17 bands): 37 s (97 irreducible k-points) and 40 s (137 irreducible k-points) on 4 vCPUs (Intel Xeon).", "BoltzTraP2, band interpolation and search for valleys (24 atoms, 17 bands, 97 irreducible k-points): 4 s on 4 vCPUs (Intel Xeon).", "Together these used 52 vCPU-hours."]}}